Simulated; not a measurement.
{"formula": "Mg4IrIn3", "space_group": "P4/mmm", "property": "optical response and colour of a metal", "method": {"name": "r²SCAN", "program": "dft", "known_error": "In our tests on 21 metals, its reflectance near 633 nm missed the measured one by 4 percentage points in the median, but by 19 to 28 in copper, TiN and AuAl₂, and in an earlier test by 38 in VN."}, "notes": ["The spectrum is that of independent particles, without local fields or spin–orbit coupling. The free electrons' damping isn't calculated, but taken as 0.1 eV. The transitions between bands are smeared by 0.1 eV, and their lifetimes, which would smooth peaks and dips, are left out.", "A reflectance is a flat surface's at normal incidence, and the colour is that of its mirror reflection in daylight. They and ε are means over polarisations. The film is free-standing and has that mean ε, and the sunlight is AM1.5G. The sphere is far smaller than the wavelength, and a value for a range is a mean over photon energy. The dip is the lowest clear local minimum from 390 to 750 nm, and its place is only rough.", "The lowest plasmon is taken as the first energy at which ε₁ rises through zero with an ε₂ under 2, or under 5 if that zero is sharp. The strongest peak of energy loss can lie far higher. Over 8 eV ε₁ often grazes zero, so the plasmon can be many eV wide, and another zero could have counted. Its energy hasn't been tested against measurement."], "structure": {"cell": {"a": 3.174, "c": 16.33}, "sites": [["Mg", "2g", 0, 0, 0.0891], ["Mg", "2g", 0, 0, 0.3627], ["Ir", "1c", 0.5, 0.5, 0], ["In", "1d", 0.5, 0.5, 0.5], ["In", "2h", 0.5, 0.5, 0.2276]], "relaxed_in": "r²SCAN", "starting_structure": "a calculated one from the Alexandria database"}, "values": {"unscreened_plasma_energy_of_free_electrons_eV": 7.18, "least_unscreened_plasma_energy_over_polarisations_eV": 6.66, "polarisation_of_plasmon_and_onset": "across c", "lowest_plasmon_eV": 12.12, "interband_onset_eV": null, "reflectance_percent": {"450 nm": 74, "550 nm": 73, "633 nm": 79, "650 nm": 79}, "permittivity_at_633_nm": {"ε1": -23, "ε2": 18}, "dip_in_reflectance": {"wavelength_nm": 520, "reflectance_percent": 71}, "interband_ε2": {"0.5 eV": 92, "0.75 eV": 56, "1 eV": 36, "1.25 eV": 39, "1.5 eV": 27, "2 eV": 16, "3 eV": 9.5, "5 eV": 2.9}, "plasmonic_quality_−ε1/ε2_at_633_nm": 1.3, "colour_CIELAB": {"L*": 89, "a*": 4, "b*": 0, "C*": 4}, "sunlight_absorbed_by_an_opaque_piece_percent": 20, "daylight_through_a_10_nm_film_percent": 21, "width_of_hyperbolic_range_eV": 0.0, "absorption_of_a_small_sphere_in_water_um2_per_um3": {"400 to 700 nm": 11, "700 to 1350 nm": 2.3}, "mean_interband_ε2_from_800_to_2500_nm": 45}, "ground_state": {"method": "r²SCAN", "program": "dft", "energy_above_hull_meV_per_atom": 46, "magnetic_order": "none"}, "notes_on_the_results": {"notes": ["The free electrons' plasma energy is 7.18 eV (7.4 across c and 6.7 along c). The plasmon is given for light polarised across c, where the crystal conducts best. With the transitions between bands, the lowest plasmon lies at 12.12 eV, where that polarisation's ε₁ rises through zero and ε₂, with the free electrons' part, is 0.48.", "For light polarised across c, the ε₂ of the transitions between bands is already over 1 at 0.3 eV, the lowest energy that is looked at, so no onset is given. A clear window, in which it stays under 1 just above the plasmon, is looked for only where the plasmon lies under 5 eV.", "The absorption of a small sphere of it in water has no strong, clear peak between 0.5 and 5 eV, but rises to 146 μm² per μm³ by 5 eV. The sphere's plasmon needs ε₁ near −3.5 and a small ε₂."]}, "run_times": {"this_property": ["r²SCAN single point with independent-particle optics (8 atoms, 392 k-points, 103 bands, k·p interpolation between the k-points): 94 s on 4 vCPUs (AMD EPYC)."]}}